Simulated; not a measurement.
{"formula": "Tl3Ce3ScS8", "space_group": "R-3m", "property": "magnetic ground state among collinear orders", "method": {"name": "r²SCAN+rVV10", "program": "dft", "known_error": "On compounds of Ce, Yb and the actinides in our tests, it told rightly whether a magnet has a net moment or is an antiferromagnet in 29 of 41, and gave moments to 30 of 43 that have no magnetic order. Its competing phases and elements may have used any of our builds. Put on one zero, their energies agreed within 0.13 meV per atom in nine of ten, but about one magnetic run in fifty ended in another state."}, "notes": ["The moments are spins alone, and a site's is that within a sphere whose radius is about 0.4 of its atom's shortest bond.", "The values with spin–orbit coupling rest on a further run, with no atom moved and the spins started along c. All the others leave it out. A small change in Ce's spin doesn't show that the coupling matters little.", "r²SCAN leaves the 4f electron of trivalent Ce at the Fermi level, which can make an insulator a metal. A partly filled 4f shell has several states in r²SCAN, and a calculation can end in one that is up to 0.1 eV per atom above the lowest.", "r²SCAN+rVV10 can give a metal moments that are too large, or that the real one lacks, and can choose the wrong order.", "The moment on Ce is the spin alone, without the orbital moment, which opposes the spin and is usually larger."], "caution": "Some of these results are doubtful; see the notes after them.", "structure": {"cell": {"a": 8.097, "c": 22.273}, "sites": [["Tl", "9d", 0.5, 0, 0.5], ["Ce", "9e", 0.5, 0, 0], ["Sc", "3a", 0, 0, 0], ["S", "6c", 0, 0, 0.2644], ["S", "18h", 0.1576, 0.8424, 0.0645]], "relaxed_in": "r²SCAN+rVV10", "starting_structure": "a calculated one from the Alexandria database"}, "values": {"magnetic_order": "antiferromagnetic", "kind_of_order_is_decided_in_this_method": false, "net_moment_μB_per_formula_unit": 0.0, "site_moments_μB": {"Ce": [0.71, -0.71]}, "with_spin_orbit": {"sizes_of_spin_moments_μB": {"Ce": 0.7}}, "without_it_on_the_same_k_points": {"sizes_of_spin_moments_μB": {"Ce": 0.71}}, "list_of_orders": [{"order": "the ground state's order (spins opposed in 2/3 of the Ce–Ce pairs at 4.04 Å, 1/3 at 7.00 Å and 1/3 at 7.80 Å)", "energy_meV_per_magnetic_atom": -51}, {"order": "spins opposed in 2/3 of the Ce–Ce pairs at 4.04 Å, 2/3 at 7.00 Å and 2/3 at 7.80 Å", "energy_meV_per_magnetic_atom": -51}, {"order": "parallel spins", "energy_meV_per_magnetic_atom": 0}, {"order": "spins opposed in none of the Ce–Ce pairs at 4.04 Å, none at 7.00 Å and all at 7.80 Å", "energy_meV_per_magnetic_atom": 0.0}]}, "ground_state": {"method": "r²SCAN+rVV10", "program": "dft", "energy_above_hull_meV_per_atom": 51}, "notes_on_the_results": {"notes": ["By their coarse meshes of k-points, the list's energies can be several meV off.", "The magnetic order is undecided, since the lowest states are too close to rank with confidence. One of them has a net moment of 0.7 μB per formula unit, and the values are for another. Spins are opposed in 2/3 of the Ce–Ce pairs at 4.05 Å. The spins form (110) layers 2.0 Å apart, two up and two down.", "This is the lowest state found from five collinear starts. The list's distances and energies, per Ce, are from rougher runs with fewer k-points, on the structure relaxed from parallel spins. With the two compared states relaxed and with the full k-points, this state lies 52 meV per Ce below parallel spins. The list leaves out the state without moments, which lies at +255.", "In our runs on such 4f spins, the parallel order and the best opposed one mostly lie within a few meV, so a difference this large probably comes from another filling of the 4f orbitals. So the order is in doubt.", "The ground state's Fermi level lies less than 0.1 eV above a gap of about 0.7 eV, with 4 electrons between them for every 30 atoms, and less than 0.1 eV below a gap of about 0.7 eV, with 2 holes between them for every 30 atoms."]}}